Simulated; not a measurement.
{"material": "amorphous SiO₂/largely crystalline HfO₂ with an oxide layer of 75% Ce and 25% Eu", "family": "dipole layers between amorphous silica and largely crystalline hafnia", "design": {"dopant": "Eu", "codopant": "Ce", "share": 75}, "added_cations_1e14_per_cm2": {"Ce": 5.44, "Eu": 1.81}, "method": "Learned potentials made this structure. NEP89 quenched the two films, and PET-MAD relaxed them, and then, with every mass set to 25 u, melted the middle of the stack at 5000 K, held it at 3200 K for 4.5 ps, cooled it to 1400 K in 9 ps and then to 100 K, and relaxed it. r²SCAN in VASP at 420 eV (PAW, Γ point, dipole correction) then relaxed it for up to 12 steps, towards 0.12 eV/Å. Atoms tagged 0 stayed where the potentials put them, and those tagged 2 moved as one body. A threshold shift is the vacuum step of a blank, which is the same stack with a layer of HfO₂, less this stack's. The learned potential is poor for open 4f shells, so it melted Y in place of Eu, and only the DFT relaxation tells the two apart. There Eu is trivalent, with its 4f electrons held in the core, so their levels are left out of the gap. Our DFT code has no PAW file of Eu, Gd or Yb with 4f in the core, so VASP calculated these cells. The undoped ones are our DFT code's.", "check_against_measurements": "This method missed its check: for six elements, differences between mean shifts were 0.32 V off, where 0.25 was allowed and predicting no change gives 0.44. That supports a large change's direction, and not its size. The other quantities are unchecked. No measured shift was compared for Ce. No measured shift was compared for Eu.", "limits": "There is no silicon channel, gate metal or fixed charge, and the layer was put at the interface by hand. The potentials have no explicit long-range electrostatics. PET-MAD's energies favour large dipoles more than r²SCAN's do, so it probably exaggerates differences between layers. The slab's free faces can set its gap. The melt's height is fixed by an assumed volume for each oxide, which the added thickness mostly repeats.", "note": "This is one small glass. Its step scatters from glass to glass by 0.6 to 1.2 V, depending on the layer, so only the mean of many is a prediction. A state's shares are of its weight inside VASP's PAW spheres, and another division would give other shares.", "zero_of_the_shifts": "The blank only adds HfO₂ to HfO₂, which should shift nothing, yet its vacuum step lies 0.26 ± 0.05 V from that of the stack with no layer, for an unknown cause. So the zero of these shifts is unsure by about that much, and those from the blank were mostly more negative than the measured ones.", "threshold_shift_of_all_cells_V": {"mean": -0.483, "standard_error": 0.062, "cells": 123, "mean_from_the_stack_with_no_layer": -0.203}, "r2SCAN": {"vacuum_step_hafnia_less_silica_eV": -0.64, "slab_gap_eV": 0.943, "highest_filled_state_shares": {"O": 0.95, "Si": 0.0, "Hf": 0.05, "Ce": 0.0, "Eu": 0.0}, "lowest_empty_state_shares": {"O": 0.01, "Si": 0.0, "Hf": 0.0, "Ce": 0.99, "Eu": 0.0}, "threshold_shift_V": -0.953, "largest_force_left_eV_per_angstrom": 0.376, "dopants": {"Ce": {"effective_coordination_number": 4.67, "oxygen_bond_angstrom": 2.207, "share_of_its_oxygens_on_Si": 0.32, "share_of_its_oxygens_on_Hf": 0.68}, "Eu": {"effective_coordination_number": 5.17, "oxygen_bond_angstrom": 2.306, "share_of_its_oxygens_on_Si": 0.33, "share_of_its_oxygens_on_Hf": 0.67}}, "Si_O_Si_bridges": 41, "oxygens_on_one_Si": 14, "O_O_bonds": 0}, "structure_from_the_learned_potentials": {"cell_angstrom": [10.5, 10.5, 29.0], "elements": "O O O Si O O Si O O Si Si Si O O Si Si O Si O Si O Si Si Si O O Si O Si O O O Si Si O O Si O O Si O O Si O O O O O O O O O O Si O Si Si O O Si O O O O O O O O Si O O O O O O O Hf Hf Hf Hf Hf Hf O Hf O Hf O O O O Hf O Hf O O O Hf O O Hf O O O O O O Hf Hf O O O O Hf Hf O O O O O O O O O O Hf O O O O O Hf Hf Hf Hf O Hf O Hf O O O O O Hf O O Ce O O Ce O Ce Eu Ce O O Ce O O O Eu O O Ce O O O", "tags": "10010000100000111011110111110010001010000100001011110011000110000111010121122221211111121222112222112211111121212121211121222121221122221212122111111111111111111111111", "positions_angstrom": [[2.168, 9.519, 13.352], [1.394, 6.51, 7.279], [8.62, 4.161, 5.022], [9.993, 7.844, 10.873], [8.257, 10.079, 8.562], [5.277, 7.773, 5.494], [3.845, 8.242, 6.062], [9.301, 0.424, 6.46], [7.155, 10.096, 10.903], [4.896, 7.31, 8.772], [1.675, 0.043, 8.648], [8.517, 4.153, 8.15], [9.757, 8.275, 7.193], [2.667, 0.768, 7.611], [8.545, 10.414, 10.147], [9.798, 1.945, 12.195], [7.462, 6.785, 13.857], [6.628, 7.547, 6.348], [4.469, 6.076, 9.673], [2.085, 8.109, 12.589], [4.035, 2.06, 9.747], [7.207, 6.967, 12.251], [4.367, 3.67, 6.065], [5.735, 9.333, 10.98], [8.989, 1.376, 10.83], [1.822, 2.131, 14.273], [2.032, 2.759, 12.806], [8.585, 7.224, 11.455], [2.022, 5.938, 5.897], [6.277, 7.185, 7.915], [9.733, 9.42, 10.602], [3.202, 4.806, 5.93], [3.911, 0.792, 6.6], [8.727, 9.536, 7.111], [6.496, 2.547, 9.408], [3.847, 7.892, 7.666], [1.923, 5.408, 14.138], [3.892, 2.138, 5.642], [4.679, 3.568, 7.654], [0.535, 7.675, 8.0], [0.061, 2.708, 6.191], [0.743, 2.652, 11.838], [7.195, 4.681, 5.692], [7.486, 8.92, 6.28], [1.434, 8.998, 8.244], [0.747, 5.16, 5.18], [6.018, 8.092, 12.042], [3.81, 9.864, 5.819], [10.486, 7.173, 9.474], [10.062, 0.806, 13.283], [6.434, 5.613, 11.81], [4.692, 10.486, 11.441], [7.202, 4.192, 7.23], [10.064, 4.243, 5.842], [3.205, 1.859, 12.156], [6.662, 7.414, 15.233], [5.148, 2.332, 8.583], [7.341, 6.294, 5.631], [0.371, 0.977, 8.446], [3.544, 0.977, 10.831], [2.287, 0.181, 10.16], [2.702, 7.331, 5.307], [9.688, 4.899, 7.293], [8.979, 2.593, 8.267], [5.714, 4.137, 5.214], [0.605, 7.726, 12.025], [5.482, 0.278, 15.594], [8.323, 4.728, 9.63], [9.943, 1.676, 7.315], [8.847, 3.195, 12.659], [5.21, 1.019, 7.596], [6.46, 6.066, 16.158], [9.853, 0.757, 23.978], [9.964, 9.664, 20.422], [0.346, 5.419, 13.86], [1.104, 3.15, 21.962], [2.856, 4.567, 22.443], [1.104, 1.904, 23.55], [8.11, 7.149, 23.553], [9.898, 5.519, 18.509], [6.356, 4.568, 22.443], [3.992, 9.244, 16.024], [4.268, 2.621, 16.079], [7.852, 7.869, 19.86], [0.778, 6.935, 17.948], [2.61, 6.095, 17.626], [7.965, 1.221, 18.189], [8.115, 8.398, 21.97], [6.379, 9.375, 20.341], [1.106, 5.678, 22.163], [9.857, 9.813, 22.456], [1.107, 8.399, 21.97], [1.219, 3.174, 19.803], [0.752, 9.446, 18.179], [9.86, 8.445, 23.932], [2.855, 8.447, 23.926], [8.105, 1.902, 23.548], [2.854, 3.2, 23.918], [4.616, 9.589, 17.913], [9.727, 0.083, 18.714], [9.854, 3.198, 23.923], [4.605, 0.429, 22.159], [2.803, 2.337, 18.643], [3.116, 7.574, 16.496], [8.436, 8.978, 18.346], [6.157, 3.349, 18.103], [6.199, 5.449, 18.033], [8.845, 2.193, 16.531], [4.607, 5.682, 22.155], [1.2, 4.371, 18.124], [6.353, 3.198, 23.914], [7.962, 6.007, 18.855], [2.853, 9.815, 22.452], [4.514, 8.618, 19.771], [2.86, 6.004, 23.971], [6.262, 4.395, 20.325], [8.107, 0.425, 22.164], [9.972, 4.339, 20.242], [9.874, 7.1, 19.972], [2.831, 4.289, 20.415], [2.855, 0.759, 23.974], [5.274, 8.118, 14.871], [1.103, 0.427, 22.165], [4.603, 3.155, 21.96], [6.355, 9.816, 22.451], [5.849, 7.152, 19.166], [6.357, 6.005, 23.97], [2.364, 4.988, 15.637], [8.111, 3.15, 21.962], [8.108, 5.678, 22.159], [0.929, 0.065, 14.605], [4.555, 3.441, 19.752], [4.604, 1.905, 23.544], [4.608, 7.151, 23.549], [9.856, 6.003, 23.975], [9.857, 4.565, 22.448], [2.936, 7.236, 19.336], [1.107, 7.15, 23.554], [10.075, 0.562, 16.442], [6.358, 8.447, 23.923], [2.784, 9.564, 20.36], [4.606, 8.404, 21.967], [6.353, 0.758, 23.972], [1.128, 8.263, 19.769], [2.578, 6.8, 13.568], [2.531, 0.167, 15.893], [5.464, 1.952, 14.32], [5.23, 8.661, 9.642], [8.878, 3.762, 17.789], [2.276, 2.668, 16.529], [3.179, 7.919, 11.439], [9.761, 8.262, 16.543], [4.201, 6.126, 11.757], [5.686, 1.134, 17.77], [5.834, 2.93, 12.574], [2.607, 4.327, 12.987], [7.281, 3.558, 11.076], [7.385, 2.63, 15.294], [5.272, 1.55, 19.697], [10.261, 1.835, 19.472], [8.041, 3.025, 19.677], [7.747, 8.418, 15.834], [4.208, 4.984, 18.232], [9.039, 4.788, 14.736], [10.215, 3.281, 15.542], [9.428, 6.026, 16.396], [0.185, 8.75, 14.846]]}, "structure_after_r2SCAN": {"cell_angstrom": [10.5, 10.5, 29.0], "elements": "O O O Si O O Si O O Si Si Si O O Si Si O Si O Si O Si Si Si O O Si O Si O O O Si Si O O Si O O Si O O Si O O O O O O O O O O Si O Si Si O O Si O O O O O O O O Si O O O O O O O Hf Hf Hf Hf Hf Hf O Hf O Hf O O O O Hf O Hf O O O Hf O O Hf O O O O O O Hf Hf O O O O Hf Hf O O O O O O O O O O Hf O O O O O Hf Hf Hf Hf O Hf O Hf O O O O O Hf O O Ce O O Ce O Ce Eu Ce O O Ce O O O Eu O O Ce O O O", "tags": "10010000100000111011110111110010001010000100001011110011000110000111010121122221211111121222112222112211111121212121211121222121221122221212122111111111111111111111111", "positions_angstrom": [[2.299, 9.203, 13.79], [1.394, 6.51, 7.279], [8.62, 4.161, 5.022], [10.022, 7.838, 10.908], [8.257, 10.079, 8.562], [5.277, 7.773, 5.494], [3.845, 8.242, 6.062], [9.301, 0.424, 6.46], [7.039, 10.247, 10.8], [4.896, 7.31, 8.772], [1.675, 0.043, 8.648], [8.517, 4.153, 8.15], [9.757, 8.275, 7.193], [2.667, 0.768, 7.611], [8.486, 10.406, 10.125], [9.706, 1.81, 12.118], [7.219, 6.512, 13.783], [6.628, 7.547, 6.348], [4.359, 6.058, 9.596], [2.151, 7.96, 12.734], [4.05, 2.023, 9.762], [7.207, 6.962, 12.206], [4.367, 3.67, 6.065], [5.732, 9.334, 11.029], [8.948, 1.367, 10.724], [1.564, 1.858, 14.166], [1.879, 2.57, 12.769], [8.688, 7.134, 11.574], [2.022, 5.938, 5.897], [6.277, 7.185, 7.915], [9.616, 9.379, 10.636], [3.202, 4.806, 5.93], [3.911, 0.792, 6.6], [8.727, 9.536, 7.111], [6.478, 2.612, 9.406], [3.847, 7.892, 7.666], [1.631, 5.189, 14.056], [3.892, 2.138, 5.642], [4.679, 3.568, 7.654], [0.535, 7.675, 8.0], [0.061, 2.708, 6.191], [0.654, 2.472, 11.728], [7.195, 4.681, 5.692], [7.486, 8.92, 6.28], [1.434, 8.998, 8.244], [0.747, 5.16, 5.18], [6.236, 8.262, 12.143], [3.81, 9.864, 5.819], [10.508, 7.18, 9.492], [9.903, 0.594, 13.136], [6.398, 5.741, 11.517], [4.646, 10.457, 11.509], [7.202, 4.192, 7.23], [10.064, 4.243, 5.842], [3.164, 1.784, 12.164], [6.314, 7.185, 15.088], [5.148, 2.332, 8.583], [7.341, 6.294, 5.631], [0.371, 0.977, 8.446], [3.532, 0.936, 10.826], [2.288, 0.136, 10.16], [2.702, 7.331, 5.307], [9.688, 4.899, 7.293], [8.979, 2.593, 8.267], [5.714, 4.137, 5.214], [0.717, 7.854, 11.981], [5.024, 0.062, 15.338], [8.33, 4.734, 9.631], [9.943, 1.676, 7.315], [8.758, 3.044, 12.642], [5.21, 1.019, 7.596], [6.11, 5.854, 16.019], [9.379, 0.459, 23.746], [9.509, 9.428, 20.197], [0.059, 5.221, 13.762], [0.63, 2.852, 21.73], [2.382, 4.269, 22.212], [0.63, 1.606, 23.318], [7.635, 6.851, 23.321], [9.462, 5.239, 18.345], [5.882, 4.27, 22.211], [3.511, 9.017, 15.695], [4.007, 2.436, 15.732], [7.394, 7.578, 19.642], [0.358, 6.636, 17.795], [2.201, 5.876, 17.478], [7.54, 0.89, 17.909], [7.641, 8.1, 21.739], [5.924, 9.092, 20.109], [0.631, 5.38, 21.931], [9.382, 9.515, 22.224], [0.633, 8.101, 21.738], [0.764, 2.902, 19.605], [0.285, 9.105, 17.952], [9.385, 8.147, 23.701], [2.381, 8.149, 23.694], [7.631, 1.604, 23.316], [2.379, 2.902, 23.686], [4.182, 9.36, 17.675], [9.292, -0.248, 18.483], [9.38, 2.9, 23.692], [4.13, 0.131, 21.927], [2.588, 2.088, 18.438], [2.687, 7.391, 16.361], [8.025, 8.633, 18.114], [5.723, 3.107, 17.824], [5.766, 5.186, 17.86], [8.516, 1.892, 16.381], [4.133, 5.384, 21.923], [0.8, 4.096, 17.952], [5.878, 2.9, 23.682], [7.534, 5.713, 18.667], [2.379, 9.517, 22.22], [4.073, 8.355, 19.541], [2.386, 5.706, 23.74], [5.787, 4.187, 20.084], [7.633, 0.127, 21.932], [9.536, 3.986, 20.014], [9.427, 6.815, 19.782], [2.37, 4.0, 20.193], [2.38, 0.461, 23.742], [4.894, 7.83, 14.717], [0.629, 0.129, 21.933], [4.128, 2.857, 21.728], [5.88, 9.518, 22.22], [5.403, 6.9, 18.93], [5.882, 5.707, 23.739], [2.009, 4.759, 15.563], [7.637, 2.852, 21.73], [7.633, 5.38, 21.928], [0.584, -0.118, 14.637], [4.108, 3.177, 19.547], [4.129, 1.607, 23.312], [4.134, 6.853, 23.318], [9.382, 5.705, 23.744], [9.382, 4.267, 22.216], [2.501, 6.968, 19.173], [0.633, 6.852, 23.322], [9.656, 0.19, 16.163], [5.884, 8.149, 23.692], [2.327, 9.283, 20.128], [4.132, 8.105, 21.736], [5.878, 0.46, 23.74], [0.694, 7.964, 19.58], [2.377, 6.534, 13.549], [2.1, 0.109, 15.992], [5.196, 1.771, 14.077], [5.212, 8.596, 9.728], [8.446, 3.51, 17.526], [1.992, 2.483, 16.398], [3.348, 7.806, 11.685], [9.386, 7.992, 16.312], [4.1, 5.803, 11.716], [5.212, 0.839, 17.554], [5.656, 3.251, 12.561], [2.384, 4.123, 12.971], [7.239, 3.615, 11.073], [7.127, 2.296, 15.066], [5.133, 1.399, 19.535], [10.02, 1.557, 18.848], [7.462, 2.7, 19.446], [7.373, 8.267, 15.603], [3.769, 4.724, 18.034], [8.752, 4.49, 14.652], [9.945, 2.93, 15.408], [9.055, 5.769, 16.247], [-0.08, 8.539, 14.653]]}, "run_times": ["melt and quench of 2 cells with the learned potential PET-MAD, 64 runs (167 atoms): 2,068 to 5,262 s each on 4 vCPUs (AMD EPYC, Intel Xeon).", "r²SCAN relaxation in VASP, 128 runs (167 atoms): 1,281 to 13,931 s each on 16 vCPUs (AMD EPYC, Intel Xeon).", "HSE06 single point in VASP, 4 runs (167 atoms): 1,666 to 3,541 s each on 16 vCPUs (AMD EPYC, Intel Xeon)."]}